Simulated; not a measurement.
{"material": "amorphous SiO₂/largely crystalline HfO₂ with an oxide layer of 50% Mg and 50% Rb", "family": "dipole layers between amorphous silica and largely crystalline hafnia", "design": {"dopant": "Rb", "codopant": "Mg", "share": 50}, "added_cations_1e14_per_cm2": {"Mg": 3.63, "Rb": 3.63}, "method": "Learned potentials made this structure. NEP89 quenched the two films, and PET-MAD relaxed them, and then, with every mass set to 25 u, melted the middle of the stack at 5000 K, held it at 3200 K for 4.5 ps, cooled it to 1400 K in 9 ps and then to 100 K, and relaxed it. r²SCAN at 500 eV (PAW, Γ point, dipole correction) then relaxed it for up to 12 steps, towards 0.12 eV/Å. Atoms tagged 0 stayed where the potentials put them, and those tagged 2 moved as one body. The undoped stacks' and crystalline oxides' values were calculated beforehand in the DFT code, with the same PAW files. A threshold shift is the vacuum step of a blank, which is the same stack with a layer of HfO₂, less this stack's.", "check_against_measurements": "This method missed its check: for six elements, differences between mean shifts were 0.32 V off, where 0.25 was allowed and predicting no change gives 0.44. That supports a large change's direction, and not its size. The other quantities are unchecked. No measured shift was compared for Rb.", "limits": "There is no silicon channel, gate metal or fixed charge, and the layer was put at the interface by hand. The potentials have no explicit long-range electrostatics. PET-MAD's energies favour large dipoles more than r²SCAN's do, so it probably exaggerates differences between layers. The slab's free faces can set its gap. The melt's height is fixed by an assumed volume for each oxide, which the added thickness mostly repeats.", "note": "This is one small glass. Its step scatters from glass to glass by 0.6 to 1.2 V, depending on the layer, so only the mean of many is a prediction. A state's shares are as the DFT code divides it among the atoms, and another division would give other shares.", "zero_of_the_shifts": "The blank only adds HfO₂ to HfO₂, which should shift nothing, yet its vacuum step lies 0.26 ± 0.05 V from that of the stack with no layer, for an unknown cause. So the zero of these shifts is unsure by about that much, and those from the blank were mostly more negative than the measured ones.", "threshold_shift_of_all_cells_V": {"mean": -1.329, "standard_error": 0.092, "cells": 126, "mean_from_the_stack_with_no_layer": -1.071}, "r2SCAN": {"vacuum_step_hafnia_less_silica_eV": 0.604, "slab_gap_eV": 2.376, "highest_filled_state_shares": {"O": 0.95, "Si": 0.0, "Hf": 0.05, "Mg": 0.0, "Rb": 0.0}, "lowest_empty_state_shares": {"O": 0.53, "Si": 0.46, "Hf": 0.0, "Mg": 0.0, "Rb": 0.01}, "threshold_shift_V": -1.488, "largest_force_left_eV_per_angstrom": 0.12, "dopants": {"Mg": {"effective_coordination_number": 4.12, "oxygen_bond_angstrom": 2.01, "share_of_its_oxygens_on_Si": 0.4, "share_of_its_oxygens_on_Hf": 0.6}, "Rb": {"effective_coordination_number": 5.22, "oxygen_bond_angstrom": 2.844, "share_of_its_oxygens_on_Si": 0.65, "share_of_its_oxygens_on_Hf": 0.45}}, "Si_O_Si_bridges": 43, "oxygens_on_one_Si": 9, "O_O_bonds": 0}, "structure_from_the_learned_potentials": {"cell_angstrom": [10.5, 10.5, 29.0], "elements": "O Si O O O O Si O O O Si O O Si O O Si Si Si O O Si O O O Si Si O Si O O O Si O O Si Si O O Si O Si O Si O O O O Si Si O O Si O O Si O O Si O O O O O O O Si O O O Si O O O Hf O O O O O Hf O O Hf O O Hf O O O Hf O O O Hf O O O Hf O Hf O O O O O O O O O O O Hf O O Hf Hf Hf O O Hf O O Hf Hf Hf Hf Hf Hf Hf O O O Hf Hf Hf O O O O O O Hf O Mg Rb Mg O Mg O O O Rb O Rb Rb O Mg", "tags": "01001000101100110111010010110011010010011000100000010010000101110110111111221222111211221221211221211122211212222211212222212122211111112111121211111111111111", "positions_angstrom": [[7.891, 5.193, 6.578], [9.308, 1.85, 10.764], [6.822, 0.282, 8.308], [1.609, 0.13, 8.259], [2.005, 1.425, 10.47], [0.536, 1.276, 6.137], [8.693, 3.921, 7.242], [8.406, 7.182, 8.28], [6.562, 9.086, 15.919], [0.491, 7.145, 8.172], [8.736, 4.694, 10.354], [7.812, 1.766, 10.116], [2.058, 3.404, 5.628], [9.74, 7.282, 9.218], [9.614, 6.063, 10.382], [7.078, 9.03, 10.224], [4.563, 2.6, 8.517], [5.674, 7.707, 16.053], [4.159, 6.184, 13.965], [7.211, 4.942, 10.981], [5.439, 8.671, 8.012], [2.397, 7.899, 11.974], [3.94, 5.146, 5.49], [1.858, 6.798, 5.899], [2.685, 7.341, 10.343], [4.308, 0.776, 6.188], [5.905, 5.757, 11.493], [1.056, 3.516, 17.706], [6.03, 9.64, 9.162], [7.02, 7.79, 6.105], [5.87, 9.807, 12.463], [4.067, 1.214, 12.057], [7.302, 1.797, 8.574], [9.831, 8.653, 9.955], [4.41, 7.724, 5.744], [0.564, 7.515, 6.576], [6.958, 8.712, 11.805], [9.622, 7.086, 5.948], [4.414, 2.258, 5.44], [3.127, 2.343, 11.245], [9.694, 0.79, 11.864], [1.221, 1.483, 9.061], [6.127, 2.892, 8.615], [3.434, 6.524, 6.226], [5.119, 5.288, 12.838], [3.928, 3.719, 7.562], [5.436, 10.142, 5.831], [4.317, 1.161, 7.78], [8.194, 6.815, 6.699], [3.628, 3.622, 5.974], [8.135, 2.38, 7.29], [10.341, 0.491, 16.11], [0.884, 2.815, 6.558], [3.536, 6.479, 7.836], [10.165, 1.601, 9.399], [1.424, 10.497, 6.637], [8.848, 4.271, 8.803], [2.868, 0.084, 5.9], [5.616, 8.594, 6.395], [9.413, 3.471, 11.216], [0.703, 9.109, 6.318], [6.29, 7.265, 11.842], [2.571, 3.33, 12.294], [4.771, 10.112, 10.068], [10.112, 3.799, 6.469], [4.022, 2.875, 9.999], [3.695, 6.579, 9.409], [1.507, 2.741, 8.074], [4.901, 5.856, 10.121], [8.194, 8.898, 12.792], [4.498, 10.229, 11.658], [3.342, 9.214, 12.087], [4.591, 7.872, 17.244], [6.654, 6.026, 19.831], [10.181, 0.64, 22.031], [8.434, 10.024, 21.744], [10.123, 0.891, 19.757], [6.682, 9.702, 23.556], [8.432, 7.3, 21.552], [8.429, 2.051, 21.545], [1.09, 2.172, 16.267], [2.982, 6.734, 12.93], [3.542, 5.352, 15.179], [4.93, 8.555, 23.133], [8.762, 3.545, 17.844], [3.317, 3.239, 18.833], [1.43, 8.556, 23.137], [1.43, 4.778, 21.747], [6.75, 0.894, 19.942], [4.93, 10.025, 21.741], [8.43, 3.302, 23.131], [2.848, 2.947, 15.919], [8.431, 4.776, 21.744], [1.521, 5.935, 17.837], [10.215, 4.884, 18.488], [3.182, 2.009, 23.5], [3.185, 7.261, 23.509], [6.457, 8.472, 19.184], [6.681, 5.889, 22.035], [3.107, 0.946, 19.993], [10.212, 10.279, 18.011], [10.246, 6.415, 19.891], [4.928, 4.777, 21.745], [6.677, 7.261, 23.504], [6.68, 2.01, 23.498], [8.218, 0.997, 17.719], [4.823, 5.272, 17.871], [4.927, 7.302, 21.549], [1.138, 8.921, 18.294], [4.928, 2.051, 21.544], [10.177, 2.008, 23.503], [1.43, 10.026, 21.744], [3.18, 0.64, 22.029], [1.427, 7.304, 21.554], [4.991, 7.462, 14.536], [8.309, 2.224, 19.404], [8.432, 8.554, 23.135], [3.068, 4.598, 17.177], [3.179, 9.702, 23.557], [1.427, 2.053, 21.547], [4.929, 3.302, 23.13], [10.182, 9.701, 23.56], [10.178, 7.259, 23.513], [8.156, 7.427, 19.429], [10.18, 5.892, 22.038], [1.561, 2.317, 19.466], [1.429, 3.304, 23.133], [6.682, 0.639, 22.029], [3.179, 5.892, 22.037], [8.376, 2.226, 15.996], [3.196, 6.025, 19.943], [1.588, 1.0, 17.918], [4.867, 0.561, 18.004], [6.854, 4.821, 17.588], [4.868, 7.132, 19.194], [4.941, 1.952, 19.369], [6.68, 4.45, 23.558], [6.499, 3.261, 19.015], [8.859, 8.856, 18.218], [6.659, 6.457, 16.321], [7.487, 1.227, 14.641], [10.18, 4.449, 23.56], [1.709, 7.339, 19.418], [3.178, 4.45, 23.56], [9.858, 9.323, 11.688], [1.36, 0.669, 13.395], [7.06, 9.971, 14.264], [10.101, 3.056, 15.285], [3.112, 10.098, 18.454], [8.576, 6.03, 17.982], [3.378, 8.488, 19.507], [0.929, 8.319, 12.336], [5.064, 2.784, 14.277], [6.926, 3.606, 16.053], [0.67, 4.828, 13.225], [9.152, 7.55, 15.681], [10.274, 3.504, 19.906], [6.644, 10.061, 17.988]]}, "structure_after_r2SCAN": {"cell_angstrom": [10.5, 10.5, 29.0], "elements": "O Si O O O O Si O O O Si O O Si O O Si Si Si O O Si O O O Si Si O Si O O O Si O O Si Si O O Si O Si O Si O O O O Si Si O O Si O O Si O O Si O O O O O O O Si O O O Si O O O Hf O O O O O Hf O O Hf O O Hf O O O Hf O O O Hf O O O Hf O Hf O O O O O O O O O O O Hf O O Hf Hf Hf O O Hf O O Hf Hf Hf Hf Hf Hf Hf O O O Hf Hf Hf O O O O O O Hf O Mg Rb Mg O Mg O O O Rb O Rb Rb O Mg", "tags": "01001000101100110111010010110011010010011000100000010010000101110110111111221222111211221221211221211122211212222211212222212122211111112111121211111111111111", "positions_angstrom": [[7.891, 5.193, 6.578], [9.322, 1.844, 10.744], [6.822, 0.282, 8.308], [1.609, 0.13, 8.259], [2.029, 1.427, 10.453], [0.536, 1.276, 6.137], [8.693, 3.921, 7.242], [8.406, 7.182, 8.28], [6.966, 9.097, 15.685], [0.491, 7.145, 8.172], [8.798, 4.682, 10.351], [7.817, 1.788, 10.111], [2.058, 3.404, 5.628], [9.74, 7.282, 9.218], [9.662, 6.06, 10.364], [7.12, 9.049, 10.171], [4.563, 2.6, 8.517], [6.082, 7.721, 15.805], [4.373, 6.243, 13.861], [7.282, 4.917, 10.941], [5.439, 8.671, 8.012], [2.5, 7.924, 11.958], [3.94, 5.146, 5.49], [1.858, 6.798, 5.899], [2.787, 7.383, 10.336], [4.308, 0.776, 6.188], [5.988, 5.755, 11.404], [1.589, 3.495, 17.416], [6.03, 9.64, 9.162], [7.02, 7.79, 6.105], [5.968, 9.838, 12.408], [4.133, 1.249, 12.028], [7.302, 1.797, 8.574], [9.839, 8.67, 9.909], [4.41, 7.724, 5.744], [0.564, 7.515, 6.576], [7.02, 8.71, 11.746], [9.622, 7.086, 5.948], [4.414, 2.258, 5.44], [3.146, 2.353, 11.239], [9.716, 0.746, 11.792], [1.221, 1.483, 9.061], [6.127, 2.892, 8.615], [3.434, 6.524, 6.226], [5.22, 5.277, 12.733], [3.928, 3.719, 7.562], [5.436, 10.142, 5.831], [4.317, 1.161, 7.78], [8.194, 6.815, 6.699], [3.628, 3.622, 5.974], [8.135, 2.38, 7.29], [10.876, 0.499, 15.781], [0.884, 2.815, 6.558], [3.536, 6.479, 7.836], [10.162, 1.608, 9.364], [1.424, 10.497, 6.637], [8.848, 4.271, 8.803], [2.868, 0.084, 5.9], [5.616, 8.594, 6.395], [9.475, 3.456, 11.193], [0.703, 9.109, 6.318], [6.355, 7.268, 11.718], [2.563, 3.332, 12.274], [4.782, 10.12, 10.061], [10.112, 3.799, 6.469], [4.023, 2.89, 9.987], [3.763, 6.601, 9.391], [1.507, 2.741, 8.074], [4.976, 5.848, 10.046], [8.291, 8.855, 12.682], [4.567, 10.257, 11.661], [3.402, 9.262, 12.099], [5.005, 7.879, 16.994], [7.212, 5.991, 19.478], [10.723, 0.601, 21.684], [8.975, 9.984, 21.397], [10.68, 0.872, 19.404], [7.223, 9.662, 23.209], [8.974, 7.261, 21.205], [8.971, 2.011, 21.197], [1.702, 2.186, 15.969], [3.138, 6.784, 12.889], [3.798, 5.434, 15.081], [5.472, 8.515, 22.786], [9.301, 3.526, 17.518], [3.845, 3.217, 18.603], [1.972, 8.517, 22.79], [1.972, 4.738, 21.399], [7.296, 0.856, 19.584], [5.472, 9.986, 21.394], [8.972, 3.262, 22.783], [3.469, 2.935, 15.733], [8.973, 4.736, 21.397], [1.991, 5.933, 17.533], [10.731, 4.87, 18.178], [3.724, 1.97, 23.153], [3.727, 7.221, 23.162], [6.998, 8.44, 18.854], [7.222, 5.85, 21.688], [3.64, 0.896, 19.644], [10.766, 10.266, 17.669], [10.755, 6.408, 19.556], [5.47, 4.737, 21.398], [7.219, 7.222, 23.157], [7.222, 1.97, 23.151], [8.771, 0.984, 17.38], [5.368, 5.254, 17.58], [5.469, 7.262, 21.202], [1.699, 8.908, 17.933], [5.47, 2.011, 21.197], [10.719, 1.969, 23.156], [1.972, 9.986, 21.396], [3.722, 0.601, 21.682], [1.969, 7.264, 21.207], [5.293, 7.496, 14.326], [8.843, 2.205, 19.074], [8.974, 8.514, 22.788], [3.569, 4.608, 17.021], [3.721, 9.663, 23.21], [1.969, 2.014, 21.2], [5.471, 3.262, 22.783], [10.724, 9.661, 23.213], [10.72, 7.219, 23.165], [8.706, 7.398, 19.096], [10.722, 5.852, 21.691], [2.086, 2.269, 19.155], [1.971, 3.264, 22.785], [7.224, 0.599, 21.682], [3.721, 5.852, 21.69], [8.939, 2.248, 15.703], [3.703, 5.983, 19.562], [2.14, 0.978, 17.57], [5.403, 0.546, 17.659], [7.378, 4.831, 17.276], [5.395, 7.125, 18.919], [5.469, 1.922, 19.04], [7.222, 4.41, 23.211], [7.031, 3.22, 18.648], [9.417, 8.846, 17.907], [7.093, 6.482, 16.0], [8.002, 1.265, 14.355], [10.722, 4.409, 23.213], [2.228, 7.34, 19.096], [3.72, 4.41, 23.213], [9.937, 9.3, 11.641], [1.399, 0.636, 13.25], [7.388, 10.056, 14.1], [10.676, 3.043, 14.978], [3.672, 10.04, 18.114], [9.108, 6.029, 17.609], [3.896, 8.474, 19.261], [1.006, 8.286, 12.279], [5.581, 2.794, 14.062], [7.51, 3.657, 15.701], [0.773, 4.984, 13.15], [9.566, 7.623, 15.381], [10.79, 3.492, 19.593], [7.186, 10.074, 17.737]]}, "run_times": ["melt and quench of 2 cells with the learned potential PET-MAD, 64 runs (158 atoms): 4,064 to 5,571 s each on 4 vCPUs (AMD EPYC).", "r²SCAN relaxation, 126 runs (158 atoms): 115 to 1,168 s each on 16 vCPUs (AMD EPYC, Intel Xeon).", "HSE06 single point, 4 runs (158 atoms): 514 to 966 s each on 16 vCPUs (AMD EPYC, Intel Xeon)."]}